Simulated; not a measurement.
{"material": "amorphous SiO₂/largely crystalline HfO₂ with an oxide layer of 75% Lu and 25% Ca", "family": "dipole layers between amorphous silica and largely crystalline hafnia", "design": {"dopant": "Ca", "codopant": "Lu", "share": 75}, "added_cations_1e14_per_cm2": {"Ca": 1.81, "Lu": 5.44}, "method": "Learned potentials made this structure. NEP89 quenched the two films, and PET-MAD relaxed them, and then, with every mass set to 25 u, melted the middle of the stack at 5000 K, held it at 3200 K for 4.5 ps, cooled it to 1400 K in 9 ps and then to 100 K, and relaxed it. r²SCAN at 500 eV (PAW, Γ point, dipole correction) then relaxed it for up to 12 steps, towards 0.12 eV/Å. Atoms tagged 0 stayed where the potentials put them, and those tagged 2 moved as one body. The undoped stacks' and crystalline oxides' values were calculated beforehand in the DFT code, with the same PAW files. A threshold shift is the vacuum step of a blank, which is the same stack with a layer of HfO₂, less this stack's.", "check_against_measurements": "This method missed its check: for six elements, differences between mean shifts were 0.32 V off, where 0.25 was allowed and predicting no change gives 0.44. That supports a large change's direction, and not its size. The other quantities are unchecked. No measured shift was compared for Ca. No measured shift was compared for Lu.", "limits": "There is no silicon channel, gate metal or fixed charge, and the layer was put at the interface by hand. The potentials have no explicit long-range electrostatics. PET-MAD's energies favour large dipoles more than r²SCAN's do, so it probably exaggerates differences between layers. The slab's free faces can set its gap. The melt's height is fixed by an assumed volume for each oxide, which the added thickness mostly repeats.", "note": "This is one small glass. Its step scatters from glass to glass by 0.6 to 1.2 V, depending on the layer, so only the mean of many is a prediction. A state's shares are as the DFT code divides it among the atoms, and another division would give other shares.", "zero_of_the_shifts": "The blank only adds HfO₂ to HfO₂, which should shift nothing, yet its vacuum step lies 0.26 ± 0.05 V from that of the stack with no layer, for an unknown cause. So the zero of these shifts is unsure by about that much, and those from the blank were mostly more negative than the measured ones.", "threshold_shift_of_all_cells_V": {"mean": -0.442, "standard_error": 0.078, "cells": 128, "mean_from_the_stack_with_no_layer": -0.178}, "r2SCAN": {"vacuum_step_hafnia_less_silica_eV": -0.972, "slab_gap_eV": 4.328, "highest_filled_state_shares": {"Si": 0.0, "O": 0.96, "Hf": 0.04, "Ca": 0.0, "Lu": 0.0}, "lowest_empty_state_shares": {"Si": 0.01, "O": 0.4, "Hf": 0.54, "Ca": 0.01, "Lu": 0.05}, "threshold_shift_V": -0.629, "largest_force_left_eV_per_angstrom": 0.091, "dopants": {"Ca": {"effective_coordination_number": 5.79, "oxygen_bond_angstrom": 2.377, "share_of_its_oxygens_on_Si": 0.46, "share_of_its_oxygens_on_Hf": 0.62}, "Lu": {"effective_coordination_number": 5.16, "oxygen_bond_angstrom": 2.213, "share_of_its_oxygens_on_Si": 0.44, "share_of_its_oxygens_on_Hf": 0.64}}, "Si_O_Si_bridges": 42, "oxygens_on_one_Si": 12, "O_O_bonds": 0}, "structure_from_the_learned_potentials": {"cell_angstrom": [10.5, 10.5, 29.0], "elements": "Si Si Si Si O Si O O O O O O O O Si O Si O O O O Si Si O Si O Si Si O Si O Si O O Si O O Si Si O Si O O O Si O Si O O O O O O O O Si O O O Si O O O O O O Si O O O Si O O O O Hf Hf Hf O O Hf O Hf O Hf O O Hf O O Hf Hf O O Hf Hf O O Hf Hf O O O O Hf O O Hf O Hf O O Hf O O O O O O O Hf O O O O Hf Hf O O O O O Hf Hf O O O O O O O O Hf Hf Ca Lu O Lu O O Ca O Lu O O O Lu O O O Lu O Lu", "tags": "1011010101001010100110011001000000101001000111001101111100101101010111101222222221111221111221211111112211122121212122121112112122111222121222221111111111111111111", "positions_angstrom": [[4.288, 1.196, 11.067], [0.029, 0.477, 6.354], [3.976, 2.518, 13.72], [1.43, 0.967, 9.987], [0.359, 4.674, 5.715], [10.058, 3.375, 10.812], [9.82, 3.483, 7.737], [9.552, 0.042, 12.299], [0.684, 6.24, 7.924], [7.145, 0.416, 11.952], [0.181, 1.954, 5.702], [3.672, 9.9, 8.006], [10.074, 7.152, 10.61], [10.15, 7.222, 5.726], [4.434, 3.933, 9.666], [7.643, 7.976, 5.804], [10.315, 6.015, 9.383], [6.54, 6.491, 7.602], [8.519, 3.264, 5.434], [4.918, 10.426, 10.281], [4.296, 8.936, 12.793], [5.299, 6.483, 8.614], [2.772, 0.63, 7.405], [3.14, 4.441, 10.545], [8.336, 9.954, 11.422], [7.267, 3.893, 7.656], [9.726, 9.904, 8.875], [2.953, 4.949, 12.107], [4.418, 3.445, 8.105], [9.18, 8.419, 6.23], [9.658, 9.838, 5.555], [4.358, 3.107, 6.535], [4.987, 6.878, 5.523], [2.139, 1.494, 8.633], [8.137, 4.868, 13.528], [1.559, 10.446, 6.562], [7.981, 8.394, 11.842], [0.732, 6.16, 6.294], [6.57, 6.749, 6.014], [5.236, 8.001, 9.211], [3.713, 6.039, 6.186], [9.44, 8.628, 7.849], [3.912, 6.239, 7.79], [4.87, 2.566, 10.448], [4.192, 9.219, 9.432], [1.619, 4.718, 12.931], [8.556, 4.02, 8.611], [9.779, 0.637, 7.799], [4.622, 1.262, 12.71], [8.431, 5.666, 12.097], [2.232, 6.563, 5.793], [0.388, 2.069, 10.396], [5.42, 5.254, 9.681], [9.692, 7.505, 13.5], [8.602, 3.252, 10.031], [9.122, 7.139, 12.011], [7.074, 5.351, 5.363], [8.817, 5.601, 8.934], [9.824, 3.163, 12.381], [9.993, 3.36, 6.126], [0.333, 4.7, 10.23], [2.663, 0.952, 11.064], [3.708, 4.437, 5.838], [0.637, 10.05, 9.706], [3.584, 1.677, 6.446], [3.258, 6.57, 12.172], [7.146, 3.866, 6.032], [4.041, 3.993, 12.982], [3.052, 8.584, 10.411], [8.467, 10.028, 9.834], [3.043, 8.196, 12.009], [5.812, 2.971, 5.801], [4.168, 0.321, 19.975], [0.668, 6.609, 23.584], [7.671, 6.608, 23.577], [4.171, 10.49, 22.106], [5.92, 2.654, 23.207], [7.67, 10.492, 22.108], [5.92, 4.125, 21.814], [9.423, 6.653, 21.621], [9.42, 2.654, 23.213], [6.06, 5.149, 17.989], [1.026, 8.772, 17.391], [4.316, 5.297, 19.944], [8.296, 9.256, 17.831], [5.922, 6.652, 21.621], [9.421, 4.125, 21.823], [4.178, 4.076, 18.368], [9.849, 3.22, 18.458], [1.922, 8.762, 15.541], [5.924, 6.594, 19.47], [7.671, 5.239, 22.104], [7.666, 3.802, 23.634], [10.064, 8.485, 18.864], [0.671, 5.241, 22.109], [7.888, 4.102, 18.15], [7.458, 2.511, 19.332], [7.591, 7.802, 19.132], [8.539, 1.685, 13.311], [2.423, 1.165, 19.34], [3.644, 4.841, 16.711], [4.894, 10.079, 15.285], [2.417, 1.405, 21.624], [2.419, 9.378, 21.823], [9.32, 1.458, 19.448], [0.631, 0.626, 19.984], [1.101, 4.581, 16.059], [0.668, 10.492, 22.11], [5.922, 1.402, 21.624], [5.315, 8.51, 16.615], [2.417, 6.656, 21.626], [2.279, 3.176, 18.701], [4.17, 5.24, 22.105], [7.239, 8.127, 16.351], [4.172, 6.606, 23.58], [6.398, 10.355, 17.712], [9.42, 9.376, 21.818], [4.171, 3.799, 23.632], [4.986, 2.246, 18.182], [5.921, 9.374, 21.817], [6.019, 0.989, 19.437], [7.789, 0.041, 19.962], [7.752, 5.384, 19.962], [0.67, 1.359, 23.584], [0.465, 5.491, 19.858], [9.372, 6.737, 19.558], [2.42, 2.654, 23.21], [7.364, 0.585, 14.597], [7.669, 9.05, 23.634], [0.667, 9.052, 23.635], [9.766, 8.683, 16.305], [9.277, 5.694, 17.664], [0.759, 4.621, 18.016], [2.419, 7.904, 23.211], [4.171, 9.049, 23.634], [0.671, 3.802, 23.637], [1.826, 8.904, 12.808], [7.671, 1.359, 23.583], [4.488, 7.125, 15.53], [4.17, 1.357, 23.579], [2.42, 4.126, 21.821], [9.42, 1.405, 21.627], [5.921, 7.902, 23.207], [9.419, 7.903, 23.207], [5.617, 4.849, 15.446], [0.618, 3.414, 14.274], [4.871, 7.863, 18.416], [3.0, 10.089, 14.245], [7.427, 3.424, 13.428], [7.275, 3.32, 16.49], [10.443, 9.533, 14.13], [4.907, 2.646, 15.006], [8.895, 6.751, 15.498], [7.232, 5.942, 14.402], [9.455, 4.846, 14.499], [9.254, 0.481, 17.771], [2.504, 6.342, 15.728], [2.536, 1.856, 14.093], [1.517, 6.825, 17.521], [2.165, 10.354, 17.911], [6.247, 1.5, 16.148], [10.031, 1.545, 14.528], [6.109, 9.811, 13.422]]}, "structure_after_r2SCAN": {"cell_angstrom": [10.5, 10.5, 29.0], "elements": "Si Si Si Si O Si O O O O O O O O Si O Si O O O O Si Si O Si O Si Si O Si O Si O O Si O O Si Si O Si O O O Si O Si O O O O O O O O Si O O O Si O O O O O O Si O O O Si O O O O Hf Hf Hf O O Hf O Hf O Hf O O Hf O O Hf Hf O O Hf Hf O O Hf Hf O O O O Hf O O Hf O Hf O O Hf O O O O O O O Hf O O O O Hf Hf O O O O O Hf Hf O O O O O O O O Hf Hf Ca Lu O Lu O O Ca O Lu O O O Lu O O O Lu O Lu", "tags": "1011010101001010100110011001000000101001000111001101111100101101010111101222222221111221111221211111112211122121212122121112112122111222121222221111111111111111111", "positions_angstrom": [[4.326, 1.192, 11.021], [0.029, 0.477, 6.354], [4.037, 2.568, 13.612], [1.448, 0.922, 9.975], [0.359, 4.674, 5.715], [10.072, 3.328, 10.753], [9.82, 3.483, 7.737], [9.519, -0.032, 12.195], [0.684, 6.24, 7.924], [7.052, 0.13, 12.044], [0.181, 1.954, 5.702], [3.672, 9.9, 8.006], [10.181, 7.132, 10.537], [10.15, 7.222, 5.726], [4.43, 3.939, 9.66], [7.643, 7.976, 5.804], [10.341, 5.976, 9.347], [6.54, 6.491, 7.602], [8.519, 3.264, 5.434], [4.978, 10.469, 10.191], [4.502, 8.967, 12.68], [5.299, 6.483, 8.614], [2.772, 0.63, 7.405], [3.14, 4.44, 10.569], [8.274, 9.834, 11.381], [7.267, 3.893, 7.656], [9.726, 9.904, 8.875], [3.084, 5.028, 12.113], [4.418, 3.445, 8.105], [9.18, 8.419, 6.23], [9.658, 9.838, 5.555], [4.358, 3.107, 6.535], [4.987, 6.878, 5.523], [2.139, 1.494, 8.633], [8.206, 4.766, 13.352], [1.559, 10.446, 6.562], [8.042, 8.24, 11.763], [0.732, 6.16, 6.294], [6.57, 6.749, 6.014], [5.304, 8.016, 9.171], [3.713, 6.039, 6.186], [9.44, 8.628, 7.849], [3.912, 6.239, 7.79], [4.885, 2.578, 10.414], [4.267, 9.24, 9.386], [1.823, 4.946, 13.102], [8.556, 4.02, 8.611], [9.779, 0.637, 7.799], [4.609, 1.334, 12.636], [8.563, 5.562, 11.937], [2.232, 6.563, 5.793], [0.384, 2.008, 10.37], [5.413, 5.262, 9.686], [9.824, 7.416, 13.368], [8.604, 3.217, 10.008], [9.224, 7.046, 11.904], [7.074, 5.351, 5.363], [8.817, 5.601, 8.934], [9.881, 3.142, 12.325], [9.993, 3.36, 6.126], [0.355, 4.648, 10.176], [2.697, 0.904, 11.027], [3.708, 4.437, 5.838], [0.645, 10.013, 9.689], [3.584, 1.677, 6.446], [3.49, 6.61, 12.086], [7.146, 3.866, 6.032], [4.187, 4.074, 12.948], [3.134, 8.583, 10.34], [8.436, 10.011, 9.802], [3.238, 8.222, 11.929], [5.812, 2.971, 5.801], [4.284, 0.247, 19.711], [0.784, 6.546, 23.293], [7.787, 6.546, 23.286], [4.286, 10.427, 21.815], [6.036, 2.592, 22.916], [7.786, 10.429, 21.817], [6.036, 4.062, 21.523], [9.538, 6.591, 21.33], [9.535, 2.591, 22.922], [6.161, 5.084, 17.683], [1.138, 8.708, 17.136], [4.433, 5.181, 19.654], [8.385, 9.221, 17.481], [6.037, 6.59, 21.33], [9.537, 4.062, 21.532], [4.287, 4.009, 18.057], [9.954, 3.15, 18.223], [1.976, 8.889, 15.312], [6.024, 6.497, 19.2], [7.787, 5.177, 21.813], [7.782, 3.739, 23.343], [10.13, 8.446, 18.581], [0.786, 5.179, 21.818], [7.998, 4.019, 17.878], [7.565, 2.439, 19.062], [7.664, 7.692, 18.683], [8.558, 1.564, 13.259], [2.559, 1.102, 19.076], [3.713, 4.796, 16.424], [4.971, 10.041, 15.177], [2.533, 1.342, 21.333], [2.535, 9.315, 21.532], [9.433, 1.38, 19.169], [0.751, 0.572, 19.689], [1.163, 4.478, 15.873], [0.784, 10.429, 21.819], [6.038, 1.339, 21.333], [5.308, 8.459, 16.475], [2.532, 6.593, 21.335], [2.394, 3.114, 18.432], [4.286, 5.178, 21.814], [7.213, 8.207, 15.852], [4.288, 6.544, 23.288], [6.466, 10.253, 17.5], [9.535, 9.314, 21.527], [4.287, 3.737, 23.341], [5.081, 2.168, 17.94], [6.037, 9.311, 21.526], [6.133, 0.92, 19.198], [7.908, -0.032, 19.687], [7.854, 5.328, 19.679], [0.785, 1.297, 23.294], [0.575, 5.472, 19.576], [9.462, 6.691, 19.257], [2.536, 2.591, 22.919], [7.504, 0.426, 14.57], [7.784, 8.988, 23.343], [0.783, 8.989, 23.344], [9.83, 8.589, 16.048], [9.36, 5.626, 17.397], [0.882, 4.512, 17.812], [2.535, 7.842, 22.92], [4.287, 8.986, 23.342], [0.786, 3.739, 23.346], [2.001, 8.912, 12.69], [7.786, 1.296, 23.292], [4.52, 7.118, 15.313], [4.285, 1.295, 23.288], [2.536, 4.064, 21.53], [9.535, 1.342, 21.336], [6.036, 7.84, 22.916], [9.535, 7.84, 22.916], [5.695, 4.804, 15.19], [0.69, 3.335, 14.133], [4.908, 7.786, 18.263], [3.161, 10.194, 14.044], [7.459, 3.338, 13.265], [7.384, 3.221, 16.239], [10.593, 9.474, 13.959], [4.942, 2.614, 14.915], [8.979, 6.657, 15.318], [7.302, 5.909, 14.155], [9.488, 4.758, 14.368], [9.343, 0.435, 17.475], [2.529, 6.198, 15.351], [2.558, 1.983, 13.954], [1.602, 6.779, 17.174], [2.327, 10.245, 17.704], [6.281, 1.417, 15.982], [10.107, 1.463, 14.387], [6.418, 9.291, 13.626]]}, "run_times": ["melt and quench of 2 cells with the learned potential PET-MAD, 64 runs (163 atoms): 2,431 to 6,362 s each on 4 vCPUs (AMD EPYC, Intel Xeon).", "r²SCAN relaxation, 128 runs (163 atoms): 152 to 1,458 s each on 16 vCPUs (AMD EPYC, Intel Xeon).", "HSE06 single point, 4 runs (163 atoms): 861 to 1,273 s each on 16 vCPUs (AMD EPYC, Intel Xeon)."]}